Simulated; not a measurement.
{"capacitor": "A film of wurtzite Al₀.₆₇Sc₀.₃₃N (0001), 8 cation planes thick, at the polar bulk's lattice, between B-ended TiB₂(0001) electrodes", "model": "It's a periodic stack at 0 K, which starts as one domain with abrupt, coherent interfaces, though the search may move their outermost anions. One slab of the electrode joins the film's top to the next image's bottom, which shorts the capacitor. The cell's area is 27.6 Å², each plane has 3 of the film's cations, and the electrodes are strained onto it. The alloy is one ordered arrangement, with the same composition in every layer, and its rarer cations in zigzag chains of neighbours across the film, so its gap can differ from a random alloy's. Unless a change is named, the film starts stoichiometric, in whole bilayers. Polarisation is counted from the flat, layered form's, so it points to the metal-polar face.", "method": "Plane-wave PAW DFT in VASP 6.6.1 at 520 eV, with 6 irreducible k-points, Gaussian smearing of 0.15 eV and no spin. For each face the learned potential PET-MAD proposed structures, from a basin-hopping search of the registry and the outermost atoms' places, at one orientation of the electrode. Where it found several low ones, they were ranked by three DFT steps each, in a film of 6 cation planes whose middle was held as in the bulk. The whole stack's atoms and its third cell vector were then relaxed in r²SCAN+rVV10, with PET-MAD proposing the steps. Every other method is a single point on that structure. A barrier is the distance from the Fermi level to the film's band edge, extrapolated to its outermost cations along the straight line of the electrostatic potential at its middle's atoms, whose slope is the field. In a polar (001) fluorite that line is fitted with a tail from each face, which falls to 31% a plane, so its field is the one that the middle would have without the faces' distortions. r²SCAN+rVV10's edges are those of a crystal that repeats the film's middle, on a Γ-centred mesh and without spin–orbit coupling. Each other method's edges are those, moved by its difference from r²SCAN+rVV10 in the bulk. r²SCAN+rVV10, PBEsol, LDA and RPBE, whose gaps are too small, are each self-consistent in the whole stack, as is TASK, whose gap is wider. The values with HSE06's edges keep r²SCAN+rVV10's potential and Fermi level in the stack. The polarisation is the Berry phase of the crystal that repeats the middle, and the displacement field adds the electrons' response to the film's field, by PBEsol's optical permittivity. A layer's offset is null where it lacks a fifth or more of the bulk's anions. A contact is a pair within 1.2 times the sum of its covalent radii, and isn't a bond where anions lie between two metals.", "known_errors": "These ideal interfaces miss our marks against measured ones, which are rough, oxidised and full of defects. Our 52 barriers with HSE06's edges are a mean of 0.6 eV (28%) off, counting three that we couldn't calculate as wholly wrong, and their changes between electrodes 0.47 eV (94%), with 71% of signs right. In GaN the Fermi level always came out too near the valence band, by up to 1.2 eV. In our own tests, HSE06 in the whole stack differed from its edges alone by a mean of 0.15 eV, and by up to 0.7 (25%). An electrode twice as thick moved two stacks' barriers by up to 0.07 eV (3%), and Quantum ESPRESSO matched VASP's PBEsol barriers to a mean of 0.01 eV (under 1%). The barriers' changes on switching also miss our mark. Eight are a mean of 0.7 eV (130%) from measured ones, which is worse than guessing no change. SrRuO₃'s screening length on BaTiO₃ is 2.1 and 3.4 times two measured ones. An electrode twice as thick moved two stacks' changes by 0.05 eV (14 and 10%). Faces of nearly the same energy can have very different barriers, and the search can miss a lower one. Between HfO₂, Hf₀.₅Zr₀.₅O₂ and ZrO₂ on one electrode, beyond the usual shift between those films, 30% of the barriers differed by over 0.25 eV (14% of their mean), and the worst by 2.5 eV, which can reverse the change on switching. So such a difference may come from the face that was found, and not from the film or electrode.", "numerical_checks": "The relaxation took 4 DFT points, and left a largest force of 0.020 eV/Å. A single point with spin ended with no moment over 0.05 µB. A finer k-mesh moves PBEsol's barriers by up to 0.003 eV (0.1% of its gap), and the voltage across the film from 1.302 to 1.305 V (by 0%).", "doubts": ["The electrode is strained by up to 6.8%."], "the_film's_bulk": {"lattice": "stress-free", "atoms_in_its_cell": 12, "that_cell's_r²SCAN+rVV10_edges_A": [5.636, 5.657, 4.96], "angles_deg": [90.0, 90.0, 119.9], "gaps_eV": {"r²SCAN+rVV10": 3.28, "PBEsol": 2.8, "LDA": 2.75, "RPBE": 2.94, "TASK": 3.93, "HSE06": 4.2}, "the_polar_phase's_r²SCAN+rVV10_polarisation_across_the_film_uC_per_cm2": 106.3, "its_PBEsol_optical_permittivity": 5.7}, "the_electrodes": {"crystal": "AlB₂-type TiB₂", "face": "B-ended TiB₂(0001)", "r²SCAN+rVV10_bulk_a_b_c_A": [3.023, 3.023, 3.215], "principal_strains_to_fit_the_film_percent": [-6.3, -6.8], "atomic_planes": 7, "atoms_in_its_first_plane": {"B": 8}}, "on_switching": {"about": "The downward state is the upward one inverted. Each polarity has its own lowest interfaces, so these include any change in their bonding or registry, which a real electrode may not follow. The effective screening length is ε₀ times the barrier's change over the displacement field's, and is negative where that bonding outweighs the imperfect screening.", "either_electrode": {"electron_barrier_with_the_polarisation_pointing_away_less_towards_it_eV": {"r²SCAN+rVV10": -1.44, "PBEsol": -1.3, "LDA": -1.28, "RPBE": -1.33, "TASK": -1.63, "the_methods_agree_in_sign": "yes", "PBEsol_on_a_finer_k-mesh": -1.3}, "r²SCAN+rVV10_effective_screening_length_A": -0.054}}, "polarised_upwards": {"outcome": "It stays polar, with 108% of the bulk's polarisation across its middle.", "between_the_outermost_cation_planes_A": 17.56, "barriers_at_the_bottom_and_top_eV": {"HSE06's edges on r²SCAN+rVV10's line-up": {"for_electrons": [1.61, 3.05], "for_holes": [2.81, 1.37]}, "r²SCAN+rVV10": {"for_electrons": [1.27, 2.71], "for_holes": [2.24, 0.79]}, "PBEsol": {"for_electrons": [1.05, 2.35], "for_holes": [1.97, 0.66]}, "LDA": {"for_electrons": [1.02, 2.3], "for_holes": [1.95, 0.67]}, "RPBE": {"for_electrons": [1.15, 2.48], "for_holes": [2.01, 0.68]}, "TASK": {"for_electrons": [1.61, 3.24], "for_holes": [2.54, 0.91]}, "PBEsol_on_a_finer_k-mesh": {"for_electrons": [1.05, 2.35], "for_holes": [1.97, 0.66]}}, "upward_field_in_the_film_MV_per_cm": {"r²SCAN+rVV10": 8.2, "PBEsol": 7.4, "LDA": 7.3, "RPBE": 7.6, "TASK": 9.3}, "r²SCAN+rVV10_in_the_middle": {"upward_polarisation_of_its_structure_at_no_field_uC_per_cm2": 114.4, "upward_displacement_field_uC_per_cm2": 118.6, "strain_across_the_film_percent": 1.0}, "r²SCAN+rVV10_cation_planes_from_the_bottom": {"height_A": [0.0, 2.5, 5.01, 7.52, 10.02, 12.52, 15.01, 17.56], "cations'_offset_above_their_layer's_anions_A": [0.48, 0.54, 0.55, 0.55, 0.55, 0.54, 0.54, 0.6], "that_offset_in_the_bulk_A": [0.5, 0.5, 0.5, 0.5, 0.5, 0.5, 0.5, 0.5], "states_at_the_Fermi_level_per_eV_and_cation": [0.016, 0.0014, 0.00019, 4.2e-05, 0.00033, 0.0009, 0.0072, 0.024], "cations'_mean_Bader_charge_e": [2.23, 2.23, 2.23, 2.23, 2.23, 2.22, 2.23, 2.2]}, "r²SCAN+rVV10_interfaces": {"bottom": {"outermost_cations_to_the_electrode's_first_plane_A": 2.44, "that_plane's_buckling_A": 1.0, "outermost_non-metals'_heights_beyond_those_cations_A": {"N": [0.18, 0.62, 0.65]}, "contacts_from_the_film_to_the_electrode": [{"pair": "N–B", "per_nm2": 10.9, "shortest_and_mean_A": [1.49, 1.54]}, {"pair": "Sc–B", "per_nm2": 14.5, "shortest_and_mean_A": [2.56, 2.72]}], "Bader_charge_of_the_electrode's_nearer_half_e_per_nm2": 5.1, "outermost_non-metals'_mean_Bader_charges_e": {"N": -2.19}, "search": "PET-MAD relaxed 192 structures, and DFT tried 2. In J/m² over the chosen one they had 0.00, 0.40 in r²SCAN+rVV10, roughly, and 0.00, 0.12 on PET-MAD."}, "top": {"outermost_cations_to_the_electrode's_first_plane_A": 2.22, "that_plane's_buckling_A": 0.02, "outermost_non-metals'_heights_beyond_those_cations_A": {"N": [-0.62, -0.61, -0.58]}, "contacts_from_the_film_to_the_electrode": [{"pair": "Al–B", "per_nm2": 7.2, "shortest_and_mean_A": [2.3, 2.3]}, {"pair": "Sc–B", "per_nm2": 21.7, "shortest_and_mean_A": [2.63, 2.64]}, {"pair": "Sc–Ti", "per_nm2": 3.6, "shortest_and_mean_A": [3.73, 3.73]}], "Bader_charge_of_the_electrode's_nearer_half_e_per_nm2": -5.53, "outermost_non-metals'_mean_Bader_charges_e": {"N": -2.19}, "search": "Of 192 structures relaxed on PET-MAD, no other was distinct and low enough to try in DFT."}}, "r²SCAN+rVV10_structure": {"formula": "N24Sc8Al16B32Ti12", "cell_A": [[5.636, 0.0, 0.0], [-2.818, 4.905, 0.0], [0.037, 0.07, 32.313]], "only_these_atoms_are_printed": "those from 0.7 Å inside the outermost cations' planes to 3.7 Å outside", "atoms_x_y_z_A": "B 1.83 1.47 -2.73; B -1.16 3.39 -2.71; B 0.34 4.05 -2.71; B 3.25 0.75 -2.70; B 0.49 0.53 -2.62; B 4.61 1.62 -2.20; B 1.50 2.99 -2.11; B -0.87 4.90 -1.72; N 1.74 3.05 -0.65; N 4.58 1.79 -0.62; N -0.76 4.89 -0.18; Sc 2.73 4.89 -0.17; Al 2.85 1.68 0.08; Al 0.00 3.18 0.09; N 2.88 1.76 16.94; N 0.06 3.13 16.95; N 2.66 4.90 16.98; Al 4.69 1.63 17.49; Al 1.87 3.26 17.49; Sc -0.93 4.90 17.70; B 0.49 0.84 19.78; B -0.92 3.28 19.78; B 1.90 1.66 19.78; B 3.31 0.83 19.78; B 0.50 4.11 19.78; B -0.91 1.66 19.79; B -2.31 4.11 19.79; B 1.90 3.28 19.79"}}, "notes_on_the_results": {"doubts": ["In this stack, the bottom electrode's plane 1, counted from the film, rearranged, with atoms 0.7 Å (rms) from its crystal's sites."]}, "run_times": ["r²SCAN+rVV10 relaxation of the film's bulk crystal in VASP (12 atoms): 1,844 s on 32 vCPUs (AMD EPYC).", "r²SCAN+rVV10, PBEsol, LDA, RPBE, TASK band edges of the film's bulk crystal in VASP (12 atoms): 82 s on 32 vCPUs (Intel Xeon).", "HSE06 band edges of the film's bulk crystal in VASP (12 atoms): 927 s on 32 vCPUs (AMD EPYC).", "r²SCAN+rVV10 Berry phases and PBEsol optical permittivity of the film's bulk crystal in VASP (12 atoms): 672 s on 32 vCPUs (AMD EPYC).", "r²SCAN+rVV10 relaxation of an electrode's bulk crystal in VASP (3 atoms): 195 s on 16 vCPUs (AMD EPYC).", "search for an interface's structure with the learned potential PET-MAD, 2 runs (68 atoms): 305 to 339 s each on 32 vCPUs (AMD EPYC).", "first relaxation of a capacitor with the learned potential PET-MAD, 3 runs (80 to 92 atoms): 19 to 22 s each on 8 vCPUs (AMD EPYC, Intel Xeon).", "r²SCAN+rVV10 relaxation of a capacitor in VASP, with steps from PET-MAD, 3 runs (80 to 92 atoms): 879 to 1,709 s each on 32 vCPUs (AMD EPYC, Intel Xeon).", "r²SCAN+rVV10 single point of a capacitor in VASP, with Bader charges by critic2 (92 atoms): 537 s on 32 vCPUs (Intel Xeon).", "PBEsol, LDA, RPBE single points of a capacitor in VASP (92 atoms): 451 s on 32 vCPUs (AMD EPYC).", "PBEsol single point of a capacitor in VASP (92 atoms): 619 s on 32 vCPUs (Intel Xeon).", "r²SCAN+rVV10 single point of a capacitor with spin in VASP (92 atoms): 827 s on 32 vCPUs (AMD EPYC).", "TASK single point of a capacitor in VASP (92 atoms): 579 s on 32 vCPUs (Intel Xeon).", "r²SCAN+rVV10 band edges and Berry phase of a crystal that repeats the film's middle in VASP (12 atoms): 117 s on 32 vCPUs (AMD EPYC)."]}